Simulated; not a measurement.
{"formula": "MoCrAs3", "space_group": "C2/m", "property": "plasma frequency and Fermi velocity", "method": {"name": "r²SCAN", "program": "The DFT code and BoltzTraP2 26.3.1", "known_error": "In our tests on 28 metals, its plasma frequencies missed the measured ones by 13% in the median and were mostly too high, most of all in the magnets Fe and FeSn, at 1.7 and 2.6 times the measured."}, "notes": ["BoltzTraP2 interpolated the bands from 2498 irreducible k-points. The sums over the Fermi surface are at 300 K, without spin–orbit coupling, averaged over magnetic domains. The plasma frequency is Drude's, unscreened. All electrons are taken to have one mean free path λ, which isn't calculated. Correlations that make electrons heavier are left out.", "These are the figures of the magnetic order that is given, and can change much with that order.", "The remaining notes are on the crystal's structure and ground state.", "r²SCAN puts the magnetic metals Cr, Fe and Co too low in energy beside many of their compounds, so one that has been made can seem unstable, most of all where that element is among its competing phases.", "r²SCAN can give a metal moments that are too large, or that the real one lacks, and can choose the wrong order."], "caution": "The crystal's structure or ground state is in some doubt; see the notes after the results.", "structure": {"cell": {"a": 13.286, "b": 3.269, "c": 9.752, "beta": 126.29}, "sites": [["Mo", "4i", 0.1463, 0, 0.3661], ["Cr", "4i", 0.2491, 0, 0.1396], ["As", "4i", 0.0968, 0, 0.8253], ["As", "4i", 0.3762, 0, 0.4572], ["As", "4i", 0.3944, 0, 0.8683]], "relaxed_in": "r²SCAN", "starting_structure": "a calculated one, made by putting other elements into a structure from the Materials Project or the Crystallography Open Database and relaxing it with the learned potential PET-OMat"}, "values": {"plasma_frequency_eV": 1.73, "rms_fermi_velocity_1e5_m_per_s": 2.16, "resistivity_times_mean_free_path_1e-16_ohm_m2": 37.8, "lowest_plasma_frequency_eV": 1.42, "highest_plasma_frequency_eV": 1.92, "resistivity_times_mean_free_path_along_best_axis_1e-16_ohm_m2": 31.4, "resistivity_times_mean_free_path_along_worst_axis_1e-16_ohm_m2": 53.9}, "ground_state": {"method": "r²SCAN", "program": "dft", "energy_above_hull_meV_per_atom": 88, "magnetic_order": "antiferromagnetic"}, "notes_on_the_results": {"notes": ["The plasma frequency is 1.92 eV at 4° from a, 1.81 along b and 1.42 at 4° from the normal to the ab plane, with a root mean square of 1.73. On their own k-mesh, these sums have 0.42 states per eV and atom at the Fermi level.", "The resistivity times λ is 31.4 × 10⁻¹⁶ Ω m² at 5° from a, 34.5 along b and 53.9 at 5° from the normal to the ab plane, with a harmonic mean of 37.8.", "The remaining notes are on the crystal's structure and ground state.", "In its magnetic order, a distortion shifts atoms by up to 0.03 Å, which is averaged out in the structure that is given."]}, "run_times": {"this_property": ["r²SCAN single point with band energies, 12 runs (20 atoms, 324 k-points, spin-polarised): from 1.7 min (bands at 122 k-points) to 3.1 min (bands at 320 k-points) on 16 vCPUs, summing to 30 min.", "BoltzTraP2, band interpolation and Boltzmann transport, 4 runs (20 atoms, 14 bands): from 4 s (122 irreducible k-points) to 36 s (2,498 irreducible k-points) on 4 vCPUs (AMD EPYC), summing to 51 s.", "Together these used 8.1 vCPU-hours."]}}